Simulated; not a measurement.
{"formula": "YIr2Si2", "space_group": "P4/nmm", "property": "Raman spectrum", "method": {"name": "harmonic modes at Γ, from force constants by perturbation theory in r²SCAN", "program": "The DFT code, with our own scripts for the modes and their symmetries", "known_error": "In our tests on 8 metals, half of 23 measured Raman lines were met within 2.1%, but three were 13 to 15% off."}, "notes": ["Only a few kinds of bond are examined in naming a mode's motion, so it may also stretch others.", "The lines' areas aren't calculated.", "The k-points can move a metal's low modes far: in our tests a denser mesh raised one by half in one metal, and made a large imaginary one real in another.", "The values leave out spin–orbit coupling.", "The remaining notes are on the crystal's structure and ground state.", "A real form can lie above another if it is made at high pressure or temperature. DFT can also misrank two forms, as r²SCAN puts rutile above anatase, and hcp Co above bcc."], "caution": "Some of these results are doubtful; see the notes after them.", "structure": {"origin_choice": 2, "cell": {"a": 4.108, "c": 9.819}, "sites": [["Y", "2c", 0.25, 0.25, 0.2541], ["Ir", "2a", 0.75, 0.25, 0], ["Ir", "2c", 0.25, 0.25, 0.6288], ["Si", "2b", 0.75, 0.25, 0.5], ["Si", "2c", 0.25, 0.25, 0.8696]], "relaxed_in": "r²SCAN", "starting_structure": "a measured one from the Crystallography Open Database"}, "values": {"lines_allowed_by_symmetry": 10, "strongest_line_cm-1": null, "strongest_line_percent_of_area": null, "strongest_line_efficiency_1e-9_per_cm_per_sr": null, "total_efficiency_1e-9_per_cm_per_sr": null, "lines": [{"frequency_cm-1": 82, "symmetry": "Eg", "kinetic_energy_and_motion": "Ir 87%"}, {"frequency_cm-1": 124, "symmetry": "Eg", "kinetic_energy_and_motion": "Y 94%"}, {"frequency_cm-1": 126, "symmetry": "B1g", "kinetic_energy_and_motion": "Ir 100%"}, {"frequency_cm-1": 143, "symmetry": "A1g", "kinetic_energy_and_motion": "Y 96%"}, {"frequency_cm-1": 159, "symmetry": "A1g", "kinetic_energy_and_motion": "Ir 94%"}, {"frequency_cm-1": 163, "symmetry": "Eg", "kinetic_energy_and_motion": "Ir 89%"}, {"frequency_cm-1": 302, "symmetry": "B1g", "kinetic_energy_and_motion": "Si 100%; stretches Ir–Si"}, {"frequency_cm-1": 347, "symmetry": "Eg", "kinetic_energy_and_motion": "Si 89%; stretches Ir–Si"}, {"frequency_cm-1": 351, "symmetry": "Eg", "kinetic_energy_and_motion": "Si 89%; stretches Ir–Si"}, {"frequency_cm-1": 464, "symmetry": "A1g", "kinetic_energy_and_motion": "Si 98%; stretches Ir–Si"}], "optical_modes_by_where_symmetry_allows_them": {"Raman": "3A1g + 2B1g + 5Eg", "infrared": "4A2u + 4Eu"}}, "ground_state": {"method": "r²SCAN", "program": "dft", "energy_above_hull_meV_per_atom": 28, "magnetic_order": "none"}, "notes_on_the_results": {"notes": ["In r²SCAN the crystal has no gap, so any laser would be in resonance.", "A separate calculation of its harmonic spectrum, by frozen waves, found no imaginary mode at its own wavevectors.", "The remaining notes are on the crystal's structure and ground state.", "The crystal lies 28 meV per atom above another structure of this formula, one from the Materials Project in space group I4/mmm."]}, "run_times": {"this_property": ["r²SCAN DFPT Γ-point phonons with their ground state (10 atoms, 576 k-points): 8.4 min on 16 vCPUs (Intel Xeon)."]}}